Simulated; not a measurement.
{"formula": "Fe2BP3O12", "space_group": "P6_3/m", "property": "the gap and the moments in HISS, a hybrid with two range separations", "method": {"name": "a middle-range hybrid, starting from the crystal as relaxed in r²SCAN+U (U = 2.5 eV on Fe)", "program": "dft", "run_in": "HISS", "in_general": "HISS has exact exchange only at middle range (Lucero et al., 2012). Spin–orbit coupling and zero-point motion are left out. Allowing for those, in our tests it usually beat HSE06 in main-group semiconductors above 1.5 eV (tetrahedral ones mostly within 0.3), copper and silver halides, and wide-gap ionic crystals, though there it stays too narrow. Narrower gaps were too wide, and transition-metal oxides' by up to 3 eV. The DFT code gives the levels and the moments, and our own scripts find the band edges among them.", "caveats": ["The authors of HISS fitted its three parameters partly to the band gaps of a small set of solids, and this crystal may have been among them."]}, "notes": ["The DFT code calculated the crystal as relaxed in r²SCAN+U, with no atom moved and in its magnetic order, in HISS, which has exact exchange only at middle range, on PBE: at most 36%, where two electrons are 0.8 Å apart, and none where they meet or are far apart."], "values": {"band_gap_by_HISS_in_eV": 5.13, "excess_of_the_least_direct_gap_over_the_band_gap_by_HISS_in_eV": 0.04}, "structure": {"cell": {"a": 8.037, "c": 7.44}, "sites": [["Fe", "4f", "1/3", "2/3", 0.0485], ["B", "2a", 0, 0, 0.25], ["P", "6h", 0.3601, 0.0452, 0.25], ["O", "6h", 0.0577, 0.1903, 0.25], ["O", "6h", 0.1251, 0.5219, 0.25], ["O", "12i", 0.1629, 0.7298, 0.5798]], "relaxed_in": "r²SCAN+U (U = 2.5 eV on Fe)", "starting_structure": "a measured one from the Crystallography Open Database"}, "notes_on_the_results": {"notes": ["Band gap (HISS): 5.13 eV, indirect, from L to Γ. The least direct gap is 5.17 eV, at A. r²SCAN+U's own gap is 2.99 eV, and its least direct gap is 3.01 eV.", "Moments in HISS: Fe 4.12 (4.02 before) μB, with a net moment of 0.00 μB per formula unit."]}, "run_times": {"this_calculation": ["HISS single point with band energies (36 atoms, 3×3×3 k-mesh, bands at 4 k-points, spin-polarised): 10 min on 16 vCPUs (Intel Xeon)."]}}